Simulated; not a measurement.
{"formula": "RbIrPbH6", "space_group": "P3m1", "property": "band gap", "method": {"name": "HSE06, without phonons or spin–orbit coupling, but for the values that name the coupling", "program": "dft", "known_error": "In our tests on nine compounds of Pd, Pt or Ir without moments, none an oxide, fluoride or chloride, HSE06 missed the measured gap by 0.3 eV on average, either way."}, "notes": ["If this gap lies between the filled and the empty d levels of Ir, excitations within that shell can absorb light far below it.", "HSE06's band edges were sought on its k-mesh, at points where the ground state's bands lie at or near their edges, and where its own levels pointed to a narrower gap. So a place that symmetry doesn't fix is usually taken from those bands, and is only rough.", "The change that spin–orbit coupling makes to the gap is from HSE06 made self-consistent with it.", "Coordinates of k are in the reciprocal axes of the conventional cell."], "values": {"band_gap_eV": 2.84, "gap_type": "indirect", "valence_top_at": "near k = (0.25, 0.25, 0)", "conduction_bottom_at": "L", "least_direct_gap_eV": 3.14, "least_direct_gap_at": "near k = (0, 0.49, 0.27)", "band_gap_with_spin_orbit_eV": 2.65, "least_direct_gap_with_spin_orbit_eV": 2.94}, "structure": {"cell": {"a": 5.137, "c": 5.648}, "sites": [["Rb", "1a", 0, 0, 0], ["Ir", "1b", "1/3", "2/3", 0.3957], ["Pb", "1c", "2/3", "1/3", 0.5318], ["H", "3d", 0.1779, 0.8221, 0.5567], ["H", "3d", 0.4818, 0.5182, 0.211]], "relaxed_in": "r²SCAN", "starting_structure": "a calculated one from the Alexandria database"}, "ground_state": {"method": "r²SCAN", "program": "dft", "energy_above_hull_meV_per_atom": 28, "band_gap_eV": 2.28, "band_gap_with_spin_orbit_eV": 2.1, "magnetic_order": "none"}, "notes_on_the_results": {"notes": ["The remaining notes are on the crystal's structure and ground state.", "The crystal lies 28 meV per atom above another structure of this formula, one from our own calculations in space group P4/nmm."]}, "run_times": {"this_property": ["HSE06 single point with band energies, 2 runs (9 atoms): 9 s (36 k-points, bands at 4 k-points) and 20 s (100 k-points, bands at 7 k-points) on 16 vCPUs.", "HSE06+SOC single point with band energies (9 atoms, 36 k-points, bands at 4 k-points): 55 s on 16 vCPUs (AMD EPYC).", "Together these used 22 vCPU-minutes."]}}